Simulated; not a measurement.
{"formula": "YPtSb", "space_group": "F-43m", "property": "point defect", "of": {"defect": "Y vacancy"}, "method": {"name": "r²SCAN supercell at one k-point, searched from several starting structures in PBEsol, corrected for its size, and set against HSE06's band edges", "program": "VASP 6.6.1, with our DFT code for the band edges and the permittivity, and pydefect 0.10.1 for the correction", "known_error": "This sort of defect wasn't checked systematically, but donors' levels deeper than 0.1 eV were 0.4 eV from measured ones on average, and anion vacancies' 0.6 eV; formation energies were 0.5 eV off for Schottky and Frenkel pairs, nearly all in halides, and a like calculation of neutral oxygen vacancies was 0.8 eV off."}, "notes": ["This method can miss carriers that trap themselves on low-spin Co in its oxides, so it may miss one on Pt here, and a shallow level may in truth be deep.", "The remaining notes are on the crystal's structure and ground state.", "The ground state's two gaps alone don't show whether spin–orbit coupling has inverted the bands.", "With spin–orbit coupling a gap in r²SCAN is usually too narrow, unless the bands are inverted, so it needn't be nearer the real one than the gap without."], "caution": "Some of these results are doubtful; see the notes after them.", "structure": {"cell": {"a": 6.585}, "sites": [["Y", "4a", 0, 0, 0], ["Pt", "4c", 0.25, 0.25, 0.25], ["Sb", "4b", 0.5, 0.5, 0.5]], "relaxed_in": "r²SCAN", "starting_structure": "a measured one from the Crystallography Open Database"}, "values": {"host_band_gap_eV": 0.79, "stable_charges": [0, -1, -2, -3], "transition_levels": [{"charges": "0/-1", "above_valence_band_eV": 0.01, "below_conduction_band_eV": 0.78, "kind": "shallow acceptor"}, {"charges": "-1/-2", "above_valence_band_eV": 0.05, "below_conduction_band_eV": 0.74, "kind": "shallow acceptor"}, {"charges": "-2/-3", "above_valence_band_eV": 0.11, "below_conduction_band_eV": 0.68, "kind": "shallow acceptor"}], "formation_energy_with_fermi_level_at_valence_band_top_eV": {"0": 2.21, "-1": 2.23, "-2": 2.27, "-3": 2.38}, "formation_energy_with_fermi_level_in_mid_gap_eV": 1.2, "growth_for_these_energies": {"favours_the_defect": "most", "chemical_potentials_from_elements_at_0_K_eV": {"Y": -3.09}, "in_equilibrium_with": ["solid PtSb₂ from the Materials Project", "solid YPt₃ from the Materials Project"]}, "opposite_growth": {"chemical_potentials_from_elements_at_0_K_eV": {"Y": -1.43}, "in_equilibrium_with": ["solid YSb from the Materials Project", "solid YPt from the Materials Project"], "adds_to_formation_energy_eV": 1.66}}, "ground_state": {"method": "r²SCAN", "program": "our DFT code", "energy_above_hull_meV_per_atom": 0, "magnetic_order": "none"}, "notes_on_the_results": {"notes": ["Charges from +3 to −3 were calculated, in a supercell of 48 atoms whose images lie 11.4 Å apart. There, at one mean-value k-point, away from Γ, VASP relaxed 17 defect structures with PBEsol, and then, with r²SCAN, the best at each charge that the defect held. A relaxation stops, often at its first step in the second functional, once it is predicted to gain under 4 meV more in the first or 8 meV in the second, and that gain is counted. One that runs out of steps may have up to 50 meV left. The size correction (after Kumagai and Oba) uses a static permittivity of 19.3. Across a direct gap of only 0.46 eV that permittivity may be too large, and so the correction too small.", "Aligned by the mean electrostatic potential, HSE06's valence-band top lies 0.14 eV below r²SCAN's, and its conduction-band bottom 0.21 eV above r²SCAN's, whose gap is 0.44 eV with the supercell's settings. These values leave out spin–orbit coupling, which narrows the ground state's gap by 0.21 eV. Unless it is said below, a deep level stays put while those edges move, so its depth changes by that edge's shift.", "The level (0/−1) is shallow: no deeper state of its hole was found by a search that began in PBEsol, and a hydrogen-like model with a calculated band mass of 0.32 free-electron masses binds it by roughly 0.012 eV. The level (−1/−2) is shallow: no deeper state of its hole was found by a search that began in PBEsol, and a hydrogen-like model with a calculated band mass of 0.32 free-electron masses binds it by roughly 0.047 eV. The level (−2/−3) is shallow: no deeper state of its hole was found by a search that began in PBEsol, and a hydrogen-like model with a calculated band mass of 0.32 free-electron masses binds it by roughly 0.11 eV.", "At a charge of −3, its 4 nearest Pt (at first 2.85 Å away) move about 0.1 Å outwards, and its 6 nearest Sb (at first 3.29 Å away) move about 0.1 Å inwards.", "With the Fermi level at the valence-band top, the formation energy is 4.85 eV at a charge of +3, 3.85 eV at +2 and 3.07 eV at +1. By these runs those charges are never stable, and in a larger cell the defect may not keep them.", "The remaining notes are on the crystal's structure and ground state.", "Without spin–orbit coupling, a narrow gap in r²SCAN of a compound of Sb, Te, Hg or Tl can be too wide as well as too narrow."]}, "run_times": {"this_property": ["Our DFT code, r²SCAN single point (3 atoms, 5×5×5 k-mesh): 6 s on 4 vCPUs (AMD EPYC).", "Our DFT code, HSE06 single point (3 atoms, 6×6×6 k-mesh): 9 s on 16 vCPUs (AMD EPYC).", "Our DFT code, r²SCAN single point with band energies (3 atoms, 7×7×7 k-mesh, bands at 4 k-points): 5 s on 4 vCPUs (AMD EPYC).", "Our DFT code, r²SCAN DFPT Γ-point phonons, permittivity and Born charges with their ground state (3 atoms, 8×8×8 k-mesh, further k-points of its own for the field's response): 38 s on 4 vCPUs (AMD EPYC).", "pydefect, finite-size charge corrections, 20 runs: 1 to 3 s each on 4 vCPUs, summing to 39 s.", "Its runs, timed or not, include those on the perfect crystal, and any on an element, but not those behind its hull of competing phases."]}}